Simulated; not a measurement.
{"formula": "Ca2Co5Si4", "space_group": "Fmmm", "property": "electric field gradients and quadrupole couplings", "method": {"name": "r²SCAN", "program": "dft", "known_error": "In our tests on 74 crystals, none a known magnet or with a U, 83 quadrupole couplings lay typically 10% from the measured ones, but small ones can be far off, and in four salts with nearly degenerate d orbitals Fe's Mössbauer splittings were mostly 1.6 to 3 times too large."}, "notes": ["The gradients are for atoms at rest. Vzz is the tensor's principal value of largest size. A coupling is the size of eQVzz/h, for the isotope's tabulated quadrupole moment Q (Stone, IAEA, INDC(NDS)-0833, 2021). A site's number counts its element's sites in the structure's order.", "The gradients are those of the magnetic state, whose order, uneven filling of the orbitals or slight distortion can give a site a gradient or an asymmetry that the structure's symmetry forbids. Where it makes a site's atoms differ, the largest is given. An NQR line leaves out the hyperfine field of that order, which would split it.", "The remaining notes are on the crystal's structure and ground state.", "r²SCAN puts the magnetic metals Cr, Fe and Co too low in energy beside many of their compounds, so one that has been made can seem unstable, most of all where that element is among its competing phases.", "r²SCAN can give a metal moments that are too large, or that the real one lacks, and can choose the wrong order."], "caution": "Some of these results are doubtful; see the notes after them.", "values": {"sites": {"Ca": {"Vzz_1e21_V_per_m2": 1.89, "asymmetry": 0.62, "isotope": "43Ca", "quadrupole_coupling_size_MHz": 1.86, "highest_NQR_line_MHz": 0.383}, "Co1": {"Vzz_1e21_V_per_m2": 2.42, "asymmetry": 0.24, "Vzz_axis": "along b", "isotope": "59Co", "quadrupole_coupling_size_MHz": 24.6, "highest_NQR_line_MHz": 5.24}, "Co2": {"Vzz_1e21_V_per_m2": -6.32, "asymmetry": 0.77, "Vzz_axis": "at 81° to its shortest bond (to Si)", "isotope": "59Co", "quadrupole_coupling_size_MHz": 64.2, "highest_NQR_line_MHz": 12.9}, "Co3": {"Vzz_1e21_V_per_m2": -4.5, "asymmetry": 0.84, "Vzz_axis": "along b", "isotope": "59Co", "quadrupole_coupling_size_MHz": 45.7, "highest_NQR_line_MHz": 9.06}, "Si": {"Vzz_1e21_V_per_m2": -4.09, "asymmetry": 0.99}}}, "structure": {"cell": {"a": 5.427, "b": 9.532, "c": 12.526}, "sites": [["Ca", "8i", 0, 0, 0.3674], ["Co", "4a", 0, 0, 0], ["Co", "8e", 0.25, 0.25, 0], ["Co", "8f", 0.25, 0.25, 0.25], ["Si", "16m", 0, 0.1526, 0.1311]], "relaxed_in": "r²SCAN", "starting_structure": "a calculated one from the Alexandria database"}, "ground_state": {"method": "r²SCAN", "program": "dft", "energy_above_hull_meV_per_atom": 83, "magnetic_order": "antiferromagnetic"}, "notes_on_the_results": {"notes": ["By Löwdin's projections, Co1's d orbitals hold 8.08 electrons, and dxy + dx²−y² − (dxz + dyz)/2 − dz² is +0.15, with z along the axis of Vzz; Co2's d orbitals hold 7.97 electrons, and dxy + dx²−y² − (dxz + dyz)/2 − dz² is −0.30, with z along the axis of Vzz; Co3's d orbitals hold 8.03 electrons, and dxy + dx²−y² − (dxz + dyz)/2 − dz² is −0.29, with z along the axis of Vzz. These counts move charge from anions to cations, so they compare only between sites with like neighbours, and to about 0.03 electron. A positive imbalance makes Vzz more positive, but uneven p orbitals, which aren't counted, often outweigh it.", "At Ca and Si, a coarser mesh of k-points may change the gradient by up to a quarter, or by 0.04 × 10²¹ V/m² where it is small.", "Where the asymmetry is near 1, Vzz's sign and axis say little."]}, "run_times": {"this_property": ["r²SCAN single point with electric field gradients, 2 runs (22 atoms, spin-polarised): 51 s (288 k-points) and 80 s (588 k-points) on 16 vCPUs (AMD EPYC).", "r²SCAN single point (22 atoms, 320 k-points, spin-polarised): 64 s on 16 vCPUs (AMD EPYC).", "Together these used 52 vCPU-minutes."]}}